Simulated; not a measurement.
{"material": "amorphous Nb₀.₈Y₀.₂O₂.₃ on Si", "family": "amorphous insulators on silicon, germanium and other cubic channels", "design": {"channel": "Si", "host": "Nb", "guest": "Y", "share": 0.2, "nitrogen": 0}, "what": "one periodic stack of amorphous Nb₀.₈Y₀.₂O₂.₃ and Si(001), with two interfaces", "formula": "Nb27Y7O94Si88", "method": "A stack is periodic, with two abrupt interfaces on Si(001), and has no native oxide, interlayer, hydrogen or fixed charge. The insulator has just enough extra anions to take the electrons of the faces' cut bonds. The insulator was melted and quenched between the faces by the learned potential PET-MAD, with every mass set to 25 u, under restraints that keep the channel whole, its back bonds free of anions, the anions apart and the film unpolarised. Then r²SCAN relaxed it for up to about eight steps at one k-point, with the channel's inner planes held, and lined up the two sides by the potentials at their atoms. The insulator's edges are medians over 6 cells of the glass alone, which PET-MAD quenched and r²SCAN relaxed. They are from PBE0 with 1/ε∞ of exact exchange, in one snapshot of PET-MAD's zero-point and 300 K vibrations. The channel's edges are HSE06's at r²SCAN's lattice, with the valence edge raised as spin–orbit coupling raises r²SCAN's. The code is our DFT code, but for the channel's lattice and spin–orbit shift and the glass's ε∞, which are VASP's.", "check_against_measurements": {"summary": "This method failed its check, against internal photoemission from one group on 12 channels and photoemission from seven groups on silicon. Between channels, a change in the insulator's conduction edge over the channel's valence edge was 0.68 eV off (root mean square), where 0.5 was allowed and predicting no change gives 0.70. A change of insulator was 0.69 eV off for electrons, against 0.64, and 0.87 for holes, against 0.92. Without silica, both were about twice as far off as predicting no change. Against internal photoemission, the conduction edges of insulators other than silica lay 0.5 eV too low on silicon, on average, and 0.5 eV too high on germanium. Barriers for holes were 0.7 eV too high on average, and Al₂O₃'s and HfO₂'s on silicon 0.9 to 2.3 eV too high. Nine of the alloy channels weren't compared, SiGe among them. The channel's gap, which the barrier for electrons subtracts, is unchecked, as are the density, the permittivity and the bonds.", "properties": {}}, "caveats": ["The potential feels no long-range field, and it sets where the ions near the interface end up, and so the interface's dipole. Melting eight pairs again in r²SCAN moved their mean barriers by up to 0.7 eV, and the standard errors leave that out.", "A stack has a gap if r²SCAN gives it over 0.3 eV at its one k-point. The others are averaged in, and the mean is unsound if they are the majority.", "By our own rule, a cell is partly crystallised if its cations' strongest Bragg peak is over half a perfect crystal's. Glassy ones have 0.15 to 0.4 of it, and some lie between.", "The hybrid's gaps of these glasses can miss those of real films by about 2 eV either way. Silica's is 9.9 eV against a measured 8.9 (Afanas'ev and Stesmans, 2000)."], "this_stack": {"electron_barrier_ev": null, "hole_barrier_ev": null, "r2scan_gap_at_one_k_point_ev": 0.036}, "mean_of_all_stacks": {"electron_barrier_ev": null, "hole_barrier_ev": null, "percent_with_a_gap": 30.0}, "partly_crystallised": false, "strongest_bragg_peak_of_the_cations": 0.309, "mean_atom_of_the_channel_faces": {"bonds_to_insulator_anions": 2.062, "bonds_to_insulator_cations": 0.0, "bonds_along_the_face": 0.0, "share_with_under_four_bonds": 0.0}, "largest_force_left_ev_angstrom": 0.194, "quench_ps": 13.8, "structure_from_learned_potential": {"lattice_angstrom": [[10.88, 0.0, 0.0], [0.0, 10.88, 0.0], [0.0, 0.0, 38.515]], "sites_fractional": [["Si", 0.0278, 0.0122, 0.3554], ["Si", 0.2335, 0.2177, 0.3556], ["Si", 0.9687, 0.4879, 0.3555], ["Si", 0.2594, 0.779, 0.356], ["Si", 0.466, 0.984, 0.3556], ["Si", 0.764, 0.2815, 0.3553], ["Si", 0.5301, 0.5146, 0.3553], ["Si", 0.7351, 0.7203, 0.355], ["Si", 0.1238, 0.3745, 0.3234], ["Si", 0.3685, 0.1194, 0.3159], ["Si", 0.1276, 0.8785, 0.3161], ["Si", 0.3735, 0.625, 0.3234], ["Si", 0.6292, 0.38, 0.3157], ["Si", 0.8742, 0.1253, 0.3231], ["Si", 0.6225, 0.8747, 0.3231], ["Si", 0.8701, 0.6211, 0.3159], ["Si", 0.9995, 0.2499, 0.2853], ["Si", 0.2488, 0.9989, 0.2802], ["Si", 0.9994, 0.7498, 0.2828], ["Si", 0.2493, 0.4995, 0.286], ["Si", 0.4992, 0.2495, 0.2831], ["Si", 0.749, 0.9999, 0.286], ["Si", 0.4987, 0.7495, 0.2853], ["Si", 0.7499, 0.5001, 0.2801], ["Si", 0.125, 0.125, 0.2472], ["Si", 0.375, 0.375, 0.2472], ["Si", 0.125, 0.625, 0.2472], ["Si", 0.375, 0.875, 0.2472], ["Si", 0.625, 0.125, 0.2472], ["Si", 0.875, 0.375, 0.2472], ["Si", 0.625, 0.625, 0.2472], ["Si", 0.875, 0.875, 0.2472], ["Si", 0.0, 0.0, 0.2119], ["Si", 0.25, 0.25, 0.2119], ["Si", 0.0, 0.5, 0.2119], ["Si", 0.25, 0.75, 0.2119], ["Si", 0.5, 0.0, 0.2119], ["Si", 0.75, 0.25, 0.2119], ["Si", 0.5, 0.5, 0.2119], ["Si", 0.75, 0.75, 0.2119], ["Si", 0.125, 0.375, 0.1765], ["Si", 0.375, 0.125, 0.1765], ["Si", 0.125, 0.875, 0.1765], ["Si", 0.375, 0.625, 0.1765], ["Si", 0.625, 0.375, 0.1765], ["Si", 0.875, 0.125, 0.1765], ["Si", 0.625, 0.875, 0.1765], ["Si", 0.875, 0.625, 0.1765], ["Si", 0.0, 0.25, 0.1412], ["Si", 0.25, 0.0, 0.1412], ["Si", 0.0, 0.75, 0.1412], ["Si", 0.25, 0.5, 0.1412], ["Si", 0.5, 0.25, 0.1412], ["Si", 0.75, 0.0, 0.1412], ["Si", 0.5, 0.75, 0.1412], ["Si", 0.75, 0.5, 0.1412], ["Si", 0.125, 0.125, 0.1059], ["Si", 0.375, 0.375, 0.1059], ["Si", 0.125, 0.625, 0.1059], ["Si", 0.375, 0.875, 0.1059], ["Si", 0.625, 0.125, 0.1059], ["Si", 0.875, 0.375, 0.1059], ["Si", 0.625, 0.625, 0.1059], ["Si", 0.875, 0.875, 0.1059], ["Si", 0.9984, 0.0041, 0.0698], ["Si", 0.2484, 0.2464, 0.0709], ["Si", 0.9971, 0.5036, 0.0708], ["Si", 0.2472, 0.7506, 0.0705], ["Si", 0.499, 0.006, 0.0695], ["Si", 0.7399, 0.2553, 0.0701], ["Si", 0.4986, 0.5044, 0.0707], ["Si", 0.7506, 0.7506, 0.0704], ["Si", 0.1114, 0.364, 0.0381], ["Si", 0.3757, 0.1344, 0.0329], ["Si", 0.1234, 0.8753, 0.0347], ["Si", 0.3729, 0.626, 0.0352], ["Si", 0.6162, 0.3826, 0.0334], ["Si", 0.8634, 0.1281, 0.0361], ["Si", 0.6346, 0.8849, 0.0357], ["Si", 0.8762, 0.6293, 0.0341], ["Si", 0.9591, 0.2717, 0.0003], ["Si", 0.2706, 0.9806, 0.0013], ["Si", 0.9798, 0.7741, 0.998], ["Si", 0.2579, 0.4686, 0.0073], ["Si", 0.4879, 0.2695, 0.9949], ["Si", 0.7744, 0.9881, 0.9963], ["Si", 0.4886, 0.7777, 0.0047], ["Si", 0.7647, 0.4894, 0.9997], ["O", 0.1685, 0.7484, 0.3889], ["O", 0.8551, 0.0959, 0.7927], ["Nb", 0.781, 0.8724, 0.6626], ["O", 0.1701, 0.5175, 0.9754], ["O", 0.0215, 0.5477, 0.9082], ["O", 0.4706, 0.5832, 0.7118], ["O", 0.3536, 0.3013, 0.882], ["O", 0.992, 0.4483, 0.7356], ["O", 0.8078, 0.6019, 0.5765], ["Nb", 0.3974, 0.479, 0.8011], ["O", 0.5443, 0.5734, 0.7777], ["O", 0.8528, 0.8322, 0.5359], ["O", 0.8223, 0.2544, 0.7224], ["Nb", 0.6138, 0.1322, 0.9372], ["O", 0.6491, 0.2452, 0.8962], ["O", 0.9945, 0.9224, 0.3883], ["Nb", 0.9915, 0.4824, 0.8667], ["O", 0.9499, 0.3355, 0.7928], ["Nb", 0.8989, 0.7282, 0.5757], ["O", 0.4326, 0.9093, 0.8687], ["O", 0.9845, 0.7526, 0.4516], ["Nb", 0.6718, 0.3766, 0.8648], ["O", 0.4768, 0.3449, 0.7689], ["O", 0.8934, 0.8889, 0.7679], ["O", 0.3707, 0.5727, 0.8411], ["O", 0.712, 0.4122, 0.7641], ["O", 0.6665, 0.9855, 0.8896], ["O", 0.6017, 0.0365, 0.816], ["O", 0.733, 0.4878, 0.7009], ["Nb", 0.0691, 0.6868, 0.6587], ["O", 0.2873, 0.7867, 0.8153], ["O", 0.3546, 0.366, 0.9926], ["O", 0.1266, 0.1182, 0.3677], ["O", 0.9617, 0.5714, 0.6776], ["Nb", 0.5697, 0.6013, 0.9346], ["O", 0.7607, 0.756, 0.7001], ["O", 0.0858, 0.9165, 0.5075], ["Y", 0.1127, 0.1145, 0.9314], ["O", 0.1484, 0.6836, 0.7245], ["O", 0.1651, 0.9398, 0.7634], ["Nb", 0.9291, 0.7763, 0.8141], ["O", 0.9923, 0.1923, 0.9666], ["O", 0.0295, 0.1375, 0.7443], ["O", 0.4815, 0.7068, 0.9019], ["Y", 0.5567, 0.8241, 0.7167], ["O", 0.4507, 0.5097, 0.9505], ["O", 0.7069, 0.5554, 0.9651], ["O", 0.502, 0.0702, 0.3877], ["O", 0.2434, 0.7545, 0.8918], ["O", 0.1154, 0.3667, 0.8584], ["O", 0.2146, 0.2731, 0.9405], ["Nb", 0.4991, 0.2492, 0.4013], ["Nb", 0.5918, 0.4506, 0.7276], ["Nb", 0.2966, 0.0193, 0.7266], ["Nb", 0.7229, 0.9703, 0.7761], ["O", 0.057, 0.7227, 0.7821], ["Nb", 0.6005, 0.9193, 0.8524], ["O", 0.6776, 0.2458, 0.3874], ["O", 0.8241, 0.7524, 0.3881], ["O", 0.0304, 0.7239, 0.9609], ["Nb", 0.0296, 0.04, 0.7867], ["O", 0.2621, 0.5115, 0.9122], ["O", 0.3875, 0.1681, 0.8227], ["Nb", 0.2877, 0.5775, 0.7116], ["O", 0.5401, 0.7517, 0.9651], ["O", 0.3201, 0.2527, 0.3877], ["O", 0.0172, 0.9189, 0.8259], ["Nb", 0.995, 0.7506, 0.4036], ["O", 0.0309, 0.6874, 0.5402], ["O", 0.191, 0.0316, 0.6898], ["O", 0.9848, 0.2979, 0.6716], ["O", 0.3667, 0.8772, 0.3678], ["Nb", 0.8097, 0.275, 0.7758], ["Nb", 0.341, 0.3674, 0.9269], ["Nb", 0.1654, 0.6324, 0.9387], ["O", 0.556, 0.3139, 0.7036], ["O", 0.6295, 0.6215, 0.3674], ["Nb", 0.5349, 0.2254, 0.8022], ["O", 0.7042, 0.2661, 0.8206], ["O", 0.6399, 0.153, 0.7633], ["O", 0.2369, 0.6264, 0.6653], ["O", 0.9669, 0.6379, 0.843], ["O", 0.8194, 0.6678, 0.7817], ["Y", 0.3881, 0.8636, 0.932], ["O", 0.61, 0.17, 0.987], ["O", 0.2276, 0.9935, 0.9604], ["O", 0.9979, 0.5782, 0.3887], ["O", 0.7441, 0.0299, 0.9561], ["O", 0.4996, 0.2501, 0.4452], ["O", 0.2607, 0.3762, 0.8039], ["O", 0.4807, 0.0391, 0.9333], ["O", 0.8707, 0.381, 0.3676], ["O", 0.827, 0.0402, 0.6714], ["O", 0.1787, 0.1181, 0.8765], ["Y", 0.9297, 0.7099, 0.7317], ["O", 0.4954, 0.4278, 0.3875], ["Nb", 0.9864, 0.7963, 0.5045], ["O", 0.4872, 0.2777, 0.9493], ["O", 0.616, 0.9094, 0.6656], ["Nb", 0.8992, 0.4074, 0.699], ["O", 0.2424, 0.4233, 0.7185], ["O", 0.7628, 0.8426, 0.8273], ["O", 0.6207, 0.8252, 0.7724], ["O", 0.3496, 0.8278, 0.7372], ["O", 0.7031, 0.5384, 0.8342], ["Nb", 0.2402, 0.233, 0.8479], ["Nb", 0.2265, 0.7647, 0.7699], ["O", 0.1251, 0.1587, 0.8083], ["Y", 0.0015, 0.109, 0.6891], ["O", 0.3929, 0.8915, 0.9952], ["Nb", 0.3664, 0.7385, 0.8591], ["O", 0.2835, 0.1656, 0.748], ["O", 0.5522, 0.7449, 0.8379], ["O", 0.4663, 0.021, 0.7132], ["O", 0.8805, 0.8826, 0.9901], ["O", 0.8483, 0.3905, 0.872], ["O", 0.6216, 0.4949, 0.8973], ["O", 0.8654, 0.3835, 0.9888], ["O", 0.5147, 0.3767, 0.833], ["O", 0.0385, 0.6992, 0.6131], ["Nb", 0.6605, 0.66, 0.8047], ["O", 0.2818, 0.7244, 0.9587], ["Y", 0.1381, 0.3106, 0.761], ["Y", 0.642, 0.1288, 0.7022], ["O", 0.9926, 0.8226, 0.6804], ["O", 0.7105, 0.97, 0.7288], ["O", 0.8241, 0.8216, 0.6181], ["O", 0.3053, 0.5956, 0.7686]]}, "structure_after_r2scan": {"lattice_angstrom": [[10.88, 0.0, 0.0], [0.0, 10.88, 0.0], [0.0, 0.0, 38.515]], "sites_fractional": [["Si", 0.0291, 0.0129, 0.3541], ["Si", 0.235, 0.2187, 0.3547], ["Si", 0.9695, 0.4892, 0.3546], ["Si", 0.2606, 0.7804, 0.3546], ["Si", 0.4674, 0.9857, 0.3547], ["Si", 0.7642, 0.2824, 0.3547], ["Si", 0.5311, 0.5148, 0.3546], ["Si", 0.737, 0.7207, 0.3541], ["Si", 0.1249, 0.3756, 0.3228], ["Si", 0.3703, 0.1211, 0.3151], ["Si", 0.1278, 0.8787, 0.3149], ["Si", 0.3741, 0.625, 0.3227], ["Si", 0.6289, 0.3797, 0.3151], ["Si", 0.874, 0.1258, 0.3225], ["Si", 0.6241, 0.8759, 0.3225], ["Si", 0.8713, 0.6221, 0.3149], ["Si", 0.0, 0.2504, 0.2853], ["Si", 0.25, 1.0, 0.2801], ["Si", 0.9999, 0.75, 0.2823], ["Si", 0.2499, 0.4999, 0.2856], ["Si", 0.5, 0.25, 0.2827], ["Si", 0.7497, 0.0003, 0.2855], ["Si", 0.4996, 0.7499, 0.2853], ["Si", 0.75, 0.5001, 0.2801], ["Si", 0.125, 0.125, 0.2472], ["Si", 0.375, 0.375, 0.2472], ["Si", 0.125, 0.625, 0.2472], ["Si", 0.375, 0.875, 0.2472], ["Si", 0.625, 0.125, 0.2472], ["Si", 0.875, 0.375, 0.2472], ["Si", 0.625, 0.625, 0.2472], ["Si", 0.875, 0.875, 0.2472], ["Si", 0.0, 0.0, 0.2119], ["Si", 0.25, 0.25, 0.2119], ["Si", 0.0, 0.5, 0.2119], ["Si", 0.25, 0.75, 0.2119], ["Si", 0.5, 0.0, 0.2119], ["Si", 0.75, 0.25, 0.2119], ["Si", 0.5, 0.5, 0.2119], ["Si", 0.75, 0.75, 0.2119], ["Si", 0.125, 0.375, 0.1765], ["Si", 0.375, 0.125, 0.1765], ["Si", 0.125, 0.875, 0.1765], ["Si", 0.375, 0.625, 0.1765], ["Si", 0.625, 0.375, 0.1765], ["Si", 0.875, 0.125, 0.1765], ["Si", 0.625, 0.875, 0.1765], ["Si", 0.875, 0.625, 0.1765], ["Si", 0.0, 0.25, 0.1412], ["Si", 0.25, 0.0, 0.1412], ["Si", 0.0, 0.75, 0.1412], ["Si", 0.25, 0.5, 0.1412], ["Si", 0.5, 0.25, 0.1412], ["Si", 0.75, 0.0, 0.1412], ["Si", 0.5, 0.75, 0.1412], ["Si", 0.75, 0.5, 0.1412], ["Si", 0.125, 0.125, 0.1059], ["Si", 0.375, 0.375, 0.1059], ["Si", 0.125, 0.625, 0.1059], ["Si", 0.375, 0.875, 0.1059], ["Si", 0.625, 0.125, 0.1059], ["Si", 0.875, 0.375, 0.1059], ["Si", 0.625, 0.625, 0.1059], ["Si", 0.875, 0.875, 0.1059], ["Si", 0.0005, 0.0019, 0.0693], ["Si", 0.2521, 0.2423, 0.0708], ["Si", 0.0026, 0.4984, 0.0711], ["Si", 0.248, 0.7501, 0.0702], ["Si", 0.4992, 0.0051, 0.0693], ["Si", 0.7438, 0.2524, 0.0695], ["Si", 0.504, 0.4995, 0.0705], ["Si", 0.7497, 0.7502, 0.0709], ["Si", 0.1188, 0.3594, 0.0375], ["Si", 0.3781, 0.132, 0.0313], ["Si", 0.1242, 0.8735, 0.033], ["Si", 0.3774, 0.6232, 0.0363], ["Si", 0.6216, 0.3787, 0.0319], ["Si", 0.8691, 0.1272, 0.0347], ["Si", 0.6331, 0.8832, 0.0352], ["Si", 0.8765, 0.6243, 0.0366], ["Si", 0.9697, 0.268, 0.9986], ["Si", 0.2732, 0.9782, 0.9995], ["Si", 0.9719, 0.7674, 0.0003], ["Si", 0.2701, 0.4649, 0.0082], ["Si", 0.4968, 0.2632, 0.9927], ["Si", 0.7733, 0.9863, 0.9971], ["Si", 0.4899, 0.7709, 0.0046], ["Si", 0.7752, 0.4861, 0.0002], ["O", 0.1704, 0.7494, 0.3874], ["O", 0.9196, 0.1183, 0.7876], ["Nb", 0.8467, 0.8767, 0.6623], ["O", 0.1745, 0.523, 0.9794], ["O", 0.0321, 0.5529, 0.9023], ["O", 0.5229, 0.5742, 0.7062], ["O", 0.3859, 0.3265, 0.8795], ["O", 0.031, 0.484, 0.7296], ["O", 0.9129, 0.59, 0.578], ["Nb", 0.4573, 0.4884, 0.7982], ["O", 0.5957, 0.5996, 0.7773], ["O", 0.8726, 0.8105, 0.5365], ["O", 0.8832, 0.2674, 0.719], ["Nb", 0.628, 0.1292, 0.9347], ["O", 0.6748, 0.2567, 0.8951], ["O", 0.996, 0.9233, 0.3868], ["Nb", 0.0188, 0.4885, 0.859], ["O", 0.0041, 0.3572, 0.7866], ["Nb", 0.9632, 0.7372, 0.5759], ["O", 0.502, 0.9354, 0.8547], ["O", 0.9935, 0.7556, 0.4507], ["Nb", 0.7117, 0.38, 0.8632], ["O", 0.5415, 0.3651, 0.7629], ["O", 0.9609, 0.908, 0.7646], ["O", 0.4241, 0.5993, 0.8349], ["O", 0.7688, 0.4354, 0.7567], ["O", 0.7164, 0.0102, 0.8886], ["O", 0.6676, 0.0603, 0.8128], ["O", 0.7825, 0.4813, 0.691], ["Nb", 0.1336, 0.6995, 0.657], ["O", 0.3675, 0.8059, 0.805], ["O", 0.3682, 0.3765, 0.9871], ["O", 0.1288, 0.1179, 0.3658], ["O", 0.0188, 0.579, 0.6675], ["Nb", 0.6054, 0.608, 0.9312], ["O", 0.8157, 0.7582, 0.6989], ["O", 0.0493, 0.9604, 0.4999], ["Y", 0.1273, 0.1196, 0.9272], ["O", 0.2004, 0.693, 0.7149], ["O", 0.2265, 0.9525, 0.7566], ["Nb", 0.9946, 0.7957, 0.8101], ["O", 0.0086, 0.1954, 0.9639], ["O", 0.0944, 0.1503, 0.7385], ["O", 0.5252, 0.7282, 0.8992], ["Y", 0.6196, 0.8373, 0.7161], ["O", 0.4857, 0.5076, 0.941], ["O", 0.7256, 0.559, 0.9653], ["O", 0.5031, 0.0711, 0.3869], ["O", 0.3082, 0.8062, 0.8787], ["O", 0.152, 0.3895, 0.8524], ["O", 0.2335, 0.2727, 0.9364], ["Nb", 0.4997, 0.2502, 0.4009], ["Nb", 0.6408, 0.4455, 0.7204], ["Nb", 0.3579, 0.0324, 0.7224], ["Nb", 0.7865, 0.9912, 0.7738], ["O", 0.1208, 0.7353, 0.7771], ["Nb", 0.6715, 0.9406, 0.8491], ["O", 0.6786, 0.2467, 0.3868], ["O", 0.826, 0.7534, 0.387], ["O", 0.0044, 0.7002, 0.9634], ["Nb", 0.09, 0.0515, 0.7804], ["O", 0.2661, 0.5153, 0.916], ["O", 0.4381, 0.1865, 0.8213], ["Nb", 0.3405, 0.5764, 0.7064], ["O", 0.539, 0.74, 0.965], ["O", 0.3207, 0.2536, 0.3869], ["O", 0.0918, 0.9334, 0.8204], ["Nb", 0.9976, 0.752, 0.4026], ["O", 0.09, 0.7374, 0.5377], ["O", 0.2598, 0.0487, 0.6843], ["O", 0.0438, 0.3099, 0.6679], ["O", 0.3667, 0.8795, 0.366], ["Nb", 0.8622, 0.2962, 0.7703], ["Nb", 0.3575, 0.3754, 0.926], ["Nb", 0.1405, 0.6179, 0.9408], ["O", 0.6075, 0.3091, 0.6966], ["O", 0.6317, 0.6211, 0.3658], ["Nb", 0.5873, 0.2393, 0.7986], ["O", 0.753, 0.2912, 0.8142], ["O", 0.7027, 0.1652, 0.7588], ["O", 0.2969, 0.625, 0.6598], ["O", 0.0185, 0.6544, 0.8382], ["O", 0.879, 0.6887, 0.7788], ["Y", 0.3987, 0.8572, 0.9314], ["O", 0.6127, 0.1567, 0.9855], ["O", 0.2394, 0.0038, 0.9584], ["O", 0.0005, 0.5792, 0.3874], ["O", 0.7499, 0.0239, 0.9559], ["O", 0.5, 0.2504, 0.4448], ["O", 0.3136, 0.3905, 0.8], ["O", 0.5014, 0.0307, 0.926], ["O", 0.8702, 0.3831, 0.366], ["O", 0.8938, 0.0471, 0.6675], ["O", 0.2151, 0.1412, 0.8722], ["Y", 0.9907, 0.7098, 0.7292], ["O", 0.4963, 0.4292, 0.3869], ["Nb", 0.9992, 0.8128, 0.5019], ["O", 0.4998, 0.2703, 0.9475], ["O", 0.6828, 0.9245, 0.6654], ["Nb", 0.952, 0.4246, 0.6919], ["O", 0.2867, 0.424, 0.7119], ["O", 0.8379, 0.8776, 0.8235], ["O", 0.6812, 0.8477, 0.7717], ["O", 0.4084, 0.8362, 0.7299], ["O", 0.7715, 0.5436, 0.8302], ["Nb", 0.2871, 0.2501, 0.8439], ["Nb", 0.2914, 0.7749, 0.7643], ["O", 0.1791, 0.1749, 0.8029], ["Y", 0.0679, 0.1221, 0.6833], ["O", 0.3866, 0.8765, 0.9925], ["Nb", 0.4379, 0.7644, 0.8533], ["O", 0.3462, 0.1773, 0.7448], ["O", 0.6383, 0.7579, 0.8393], ["O", 0.5299, 0.0301, 0.7114], ["O", 0.8756, 0.8765, 0.991], ["O", 0.8905, 0.3777, 0.8674], ["O", 0.6746, 0.5139, 0.8931], ["O", 0.8761, 0.3819, 0.9877], ["O", 0.5637, 0.3984, 0.831], ["O", 0.1109, 0.7361, 0.6117], ["Nb", 0.7231, 0.6687, 0.8028], ["O", 0.2392, 0.7468, 0.9443], ["Y", 0.1943, 0.3236, 0.7573], ["Y", 0.7061, 0.1296, 0.6967], ["O", 0.0411, 0.8316, 0.6788], ["O", 0.7802, 0.9803, 0.7262], ["O", 0.8769, 0.821, 0.6175], ["O", 0.3544, 0.6037, 0.7602]]}, "definitions": "The barrier for holes is the channel's valence edge less the insulator's, and that for electrons is the insulator's conduction edge less the channel's. By our own rule, the glass's valence edge passes over one filled level for every 20 anions, which in oxides usually puts it 0.2 to 0.7 eV under the highest, and with nitrogen can put it further. Its conduction edge passes over up to as many empty levels that are spread over fewer than ten atoms.", "notes_on_the_results": {"why_null": "Most of this design's stacks have no gap, so charge can cross their interfaces and pin the line-up. The mean barriers are left null, as are those of each stack with no gap."}, "run_times": ["r²SCAN and HSE06 on the channel's crystal in our DFT code (8 atoms): 26 s on 16 vCPUs (Intel Xeon).", "melt, quench and vibrations of the glass with PET-MAD, 6 runs (99 atoms): 2,454 to 2,585 s each on 4 vCPUs (AMD EPYC).", "r²SCAN relaxation of the glass in our DFT code, 6 runs (99 atoms): 217 to 1,347 s each on 16 vCPUs (AMD EPYC, Intel Xeon).", "levels of the glass in our DFT code, once with HSE06 and twice with dielectric-dependent PBE0, 6 runs (99 atoms): 314 to 1,065 s each on 16 vCPUs (AMD EPYC, Intel Xeon).", "melt and quench of the insulator on the channel with PET-MAD, 10 runs (216 atoms): 656 to 1,357 s each on 16 vCPUs (AMD EPYC, Intel Xeon).", "r²SCAN relaxation of the stack in our DFT code, 10 runs (216 atoms): 137 to 649 s each on 16 vCPUs (AMD EPYC, Intel Xeon)."]}